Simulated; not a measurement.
{"step": "Ni(CH2CHCH2)(Cp)* → Ni(cyclo[CCHCHCHCH])(CH2CHCH2)* + H*", "covered_by": "CH3*, 5 in the cell, or 5.3 a nm²", "abbreviations": {"Cp": "cyclopentadienyl, C5H5"}, "face": "NiAl(110)", "about": "Part of a network of reactions for the thermal atomic layer deposition of NiAl on itself. The slab was cut from the crystal at rev-vdW-DF2's lattice (a = 2.881 Å), and is 6.2 Å thick, with its lowest 50% of atoms held and Al and Ni outermost. In rev-vdW-DF2 it had the lowest surface energy of 8 endings of 5 low-index faces that aren't polar, each in its smallest cell, at chemical potentials midway between those of the film's equilibria with its two neighbouring solids. In rev-vdW-DF2's tests of this slab with Cl, CO and an adatom, a finer k-mesh than the energies' moved an energy of adsorption by up to 0.02 eV (1.2%), a wider cell (where the site was the same) by 0.01 eV (1.1%), and more held layers by 0.04 eV (2.9%), where the percentages are of those energies' mean size.", "method": "Plane-wave PAW DFT in our DFT code. rev-vdW-DF2 made the structures and vibrations, from starts that learned potentials proposed, and r²SCAN+rVV10, optB88-vdW and RPBE are single points on those structures. optB88-vdW is close kin to rev-vdW-DF2, so their agreement shows little. RPBE has no dispersion, so it binds large fragments too weakly, to the slab and to each other. A star marks what is adsorbed. Energies are electronic, with no zero-point energy unless they say so. PET-MAD ran with D3 dispersion. The slab is Al32Ni32, with its lowest 32 atoms held, in a cell of 0.94 nm² by 27.5 Å, with a dipole correction. Its k-mesh is 2×2 shifted for structures and 3×3 for energies, which are extrapolated from a Gaussian smearing of 0.2 eV. Each energy had a search for lower electronic states. rev-vdW-DF2's also tested for a magnet, and the other methods have spin only where it found one. In a bond or a structure the slab's atoms are marked (s) and the layer's (l), and z is from the slab's highest atom under the layer alone. Atoms count as bonded within 1.22 times the sum of their covalent radii plus 0.1 Å, and hollows of different stacking aren't told apart. Wavenumbers are with the slab held still, so by the reduced mass the stretch of a bond to one of its atoms is too low, by up to about half where that atom is much the lighter. The layer is held still too, so the stretch of a heavy atom's bond to one of its light atoms can be several times too low. The layer's copies are spectators, and whatever the equation names is added to them. Every structure has that same count, which stay whole on the slab but are arranged anew, and its energy is taken against the layer alone, as its own search arranged it, which needn't be the lowest way. What is added can squeeze the spectators into the rest of a small cell, which can cost more than on a wide face at this coverage. Only a metal atom that is added, bare or in a complex, may bond to spectators, and not if one of its ligands is their like. Any other bond to one counts as another species, and so as another step. Whether such a layer would form, or last at a process's temperature, isn't tested here. Each reactant and product is at its lowest found, in a cell of its own with the whole layer. But Ni(CH2CHCH2)(Cp)* was sought by landing the free molecule, so a lower form may lie behind a barrier. A path may pass through such a form, and the values still count from the given one.", "the_layer_alone_in_rev-vdW-DF2": {"copies_by_their_bonds": {"C to 1 Al and 2 Ni": 2, "C to 1 Al": 2, "C to 1 Al and 1 Ni": 1}}, "search": "The learned potential PET-MAD began 18 scans and 40 guesses with the bonds half made, tried tops in 64 further arrangements of the spectators, and refined the lowest. DFT tried 3 of its lowest paths, and a lower one may exist. Moves between sites, of the spectators too, are taken to be faster than the step.", "known_errors": ["Against 15 barriers of small molecules on Ru, Rh, Ir and NiAl, derived from measurements (three are those of functionals that match molecular beams, one of them RPBE), the mean absolute error was 0.41 eV (46% of the mean size) in rev-vdW-DF2, 0.50 (55%) in r²SCAN+rVV10, 0.35 (39%) in optB88-vdW and 0.16 (18%) in RPBE. On average rev-vdW-DF2 put the 7 from the gas 0.56 eV (77%) too low, the 5 splittings on the surface 0.29 eV (31%) too low and the 3 recombinations 0.28 eV (22%) too high. In rev-vdW-DF2, 29 differences between them of over 0.2 eV (0.87 on average) were 58% off, and 86% had the right sign. So rev-vdW-DF2 missed our pass mark (0.2 eV and 25%, with differences under 50% off and 85% right in sign). RPBE met it. Trends between faces are barely tested. No measured case had a halogen, a precursor or a large ligand, or was on Mo or a silicide.", "In all 26 whole reactions that were checked against tabulated enthalpies (of metal halides, carbonyls and RuO₄), all four methods put the way from the gaseous precursor to the film too far uphill, by a mean 1.6 to 1.9 eV a molecule (47% to 57% of the mean size). Their spread doesn't show this error, and how it's shared among the steps is unknown.", "That check is of clean faces. Among spectators only two values were checked, water's binding among O on Ru and CO's barrier to burning among O on Rh (with 0.44 of a layer, against the measured 0.5), and the mean absolute error was 0.18 eV (20% of the mean size) in rev-vdW-DF2, 0.33 (37%) in r²SCAN+rVV10, 0.18 (21%) in optB88-vdW and 0.27 (30%) in RPBE. These are too few for a pass.", "A lower arrangement may exist. A fragment that is no step's reactant has seldom had such a start.", "Of 161 random states and tops on covered faces, a search twice as long from another seed found one lower by over 0.1 eV for 29 (18%), by 1.12 eV at most, and only a higher one for 25. It found one for 1 of the 2 that had none.", "In 14 random cases with no spin in the narrower cells, VASP's r²SCAN+rVV10 gave the saddles' heights over their two ends within 0.008 eV of this program's on average (1.0% of their mean size), and 0.04 eV at worst."], "outcome": "The top is a saddle that was converged on DFT's forces, with a negative curvature along its mode. DFT relaxations from its two sides gave the structures before and after it. Those could stop at 0.05 eV/Å, so either may be a shelf and no true minimum.", "top_above_the_reactants_eV": {"covered": {"rev-vdW-DF2": 0.98, "r²SCAN+rVV10": 0.93, "optB88-vdW": 1.08, "RPBE": 1.5, "range": "0.57 eV, 51% of their mean size (0.15 eV without RPBE)"}, "clean": {"rev-vdW-DF2": 0.79, "r²SCAN+rVV10": 0.69, "optB88-vdW": 0.89, "RPBE": 1.32}}, "top_above_the_free_molecule_eV": {"covered": {"rev-vdW-DF2": 0.31, "r²SCAN+rVV10": 0.21, "optB88-vdW": 0.22, "RPBE": 1.84, "range": "1.63 eV, 253% of their mean size (0.10 eV without RPBE)", "signs": "agree"}, "clean": {"rev-vdW-DF2": 0.19, "r²SCAN+rVV10": 0.02, "optB88-vdW": 0.2, "RPBE": 1.5}}, "rise_of_the_top_from_the_clean_face_eV": {"rev-vdW-DF2": 0.13, "r²SCAN+rVV10": 0.19, "optB88-vdW": 0.02, "RPBE": 0.34, "range": "0.32 eV, 188% of their mean size (0.17 eV without RPBE)", "signs": "too near zero to tell"}, "rates": {"about": "By transition-state theory, at kT/h over the highest in free energy of the top and the two sides, with no tunnelling, diffusion or count of equivalent paths. Where two fragments meet, a constant is per site, and is to be multiplied by both coverages. The adsorbate's atoms vibrate harmonically on a rigid slab, with imaginary modes and those under 50 cm⁻¹ raised to that, which understates the entropy of what is loosely bound. They leave out the layer's own vibrations and the entropy of its arrangements. The products apart have no energy here, so no rise to them is counted.", "°C": [200, 300, 400], "forward": {"rev-vdW-DF2_zero_point_change_to_the_top_eV": -0.17, "rev-vdW-DF2_prefactor_over_the_top_at_300_°C_per_s": "1.2e+12", "log10_rate_constant_per_s": {"rev-vdW-DF2": [3.4, 5.0, 6.1], "r²SCAN+rVV10": [3.9, 5.4, 6.5], "optB88-vdW": [2.3, 4.1, 5.3], "RPBE": [-2.2, 0.4, 2.2], "range": [6.1, 5.0, 4.3], "range_without_RPBE": [1.6, 1.3, 1.2]}}, "from_the_gas": {"about": "Of an ideal gas that is trapped at every collision, and then either leaves or takes this step, on 15 sites a nm². It assumes a free way to where the path begins, which may be a ready hole in the layer, so the real chance may be orders of magnitude lower.", "collisions_per_site_and_s_at_10_Pa": [6300.0, 5700.0, 5300.0], "log10_chance_per_collision_if_the_way_in_is_free": {"rev-vdW-DF2": [-7.1, -6.5, -6.1], "r²SCAN+rVV10": [-6.0, -5.6, -5.4], "optB88-vdW": [-6.1, -5.7, -5.5], "RPBE": [-23.3, -19.9, -17.5], "range": [17.3, 14.3, 12.1], "range_without_RPBE": [1.1, 0.9, 0.7]}}}, "in_rev-vdW-DF2": {"apart": {"Ni(CH2CHCH2)(Cp)*": "no bond to the slab", "H*": "H to 1 Al and 2 Ni"}, "along_the_path": {"before": {"eV_against_the_top_on_the_structures_mesh": -0.92, "parting_C18–H19_Å": 1.09, "bonded": "it lies clear of the slab"}, "top": {"eV_against_the_top_on_the_structures_mesh": 0.0, "parting_C18–H19_Å": 1.68, "bonded": "C to 1 Ni; H to 1 Al and 1 Ni"}, "after": {"eV_against_the_top_on_the_structures_mesh": -0.42, "parting_C18–H19_Å": 2.44, "bonded": "C to 1 Ni; H to 1 Al and 2 Ni"}}, "at_the_top": {"bonds_to_the_slab_Å": {"C18–Ni(s)": [1.98], "H19–Ni(s)": [1.53], "H19–Al(s)": [2.02]}, "own_bonds_Å": {"Ni1–C2": 2.0, "Ni1–C5": 1.93, "C2–C5": 1.42, "Ni1–C7": 2.0, "C5–C7": 1.42, "Ni1–C10": 2.1, "Ni1–C12": 2.07, "C10–C12": 1.45, "Ni1–C14": 2.08, "C12–C14": 1.42, "Ni1–C16": 2.07, "C14–C16": 1.44, "Ni1–C18": 2.23, "C10–C18": 1.44, "C16–C18": 1.45}, "bader_charge_e": -0.47, "bader_charges_e": {"Ni1": 0.56, "C2": -0.13, "C5": -0.09, "C7": -0.12, "C10": -0.14, "C12": -0.12, "C14": -0.11, "C16": -0.14, "C18": -0.26}, "work_function_eV": {"the_layer_alone": 4.12, "with_it": 3.6}, "wavenumbers_cm-1": "743i 41 48 59 79 90 128 150 200 207 291 309 335 372 377 412 458 565 568 590 707 744 766 798 815 824 846 872 893 898 900 922 992 1003 1006 1034 1100 1157 1169 1203 1261 1304 1336 1370 1401 1454 1464 1634 3000 3017 3020 3080 3101 3103 3123 3131 3144", "to_the_nearest_spectators_Å": ["H8–H(l) 2.20", "H11–H(l) 2.35", "H17–H(l) 2.37"], "structure_Å": "Ni1 0.00 0.00 3.66; C2 0.44 1.77 4.50; H3 0.43 1.60 5.58; H4 1.30 2.33 4.12; C5 -0.78 1.76 3.76; H6 -0.88 2.28 2.80; C7 -1.75 0.81 4.18; H8 -2.62 0.62 3.56; H9 -1.88 0.59 5.25; C10 1.64 -0.81 2.63; H11 2.50 -0.23 2.31; C12 1.50 -1.40 3.95; H13 2.24 -1.35 4.74; C14 0.24 -2.04 4.00; H15 -0.19 -2.58 4.84; C16 -0.41 -1.80 2.73; H17 -1.40 -2.16 2.46; C18 0.50 -1.15 1.82; H19 -0.06 0.22 1.03; Ni(s) 0.17 -0.78 -0.10; Al(s) -0.78 1.55 -0.32; H(l) -3.61 1.07 1.65; H(l) 1.99 1.97 1.66; H(l) -3.77 -2.18 2.41"}}, "notes": ["In RPBE the reactant lies above the free molecule at this structure, so barriers and rates from that state mean little there."], "run_times": ["a search for a fragment's layers with the learned potential PET-MAD (128 atoms): 3,520 s on 16 vCPUs (AMD EPYC).", "anneals by molecular dynamics, and relaxations with a learned potential, and not DFT (84 atoms): 90 s on one shared H100.", "relaxations with a learned potential, and not DFT (84 atoms): 2 s on one shared H100.", "rev-vdW-DF2 relaxation of a slab in our DFT code, 5 runs (84 atoms): 40 to 133 s each on 16 vCPUs (AMD EPYC).", "rev-vdW-DF2 single point on a slab in our DFT code, with a search for lower electronic states, 4 runs (84 to 103 atoms): 21 to 208 s each on 16 vCPUs (AMD EPYC).", "a search for a fragment's poses with the learned potential PET-MAD (83 atoms): 592 s on 16 vCPUs (AMD EPYC).", "a search for a step's saddles with the learned potential PET-MAD, 2 runs (83 to 103 atoms): 1,201 to 1,700 s each on 16 vCPUs (AMD EPYC, Intel Xeon).", "a search for a fragment's poses among spectators with the learned potential PET-MAD (103 atoms): 427 s on 16 vCPUs (Intel Xeon).", "rev-vdW-DF2 search for a saddle and its ends in our DFT code, with the learned potential PET-MAD choosing the steps (103 atoms): 992 s on 16 vCPUs (Intel Xeon).", "r²SCAN+rVV10 single point on a slab in our DFT code, with a search for lower electronic states, 2 runs (84 to 103 atoms): 91 to 213 s each on 16 vCPUs (AMD EPYC, Intel Xeon).", "optB88-vdW single point on a slab in our DFT code, with a search for lower electronic states, 2 runs (84 to 103 atoms): 47 to 148 s each on 16 vCPUs (AMD EPYC, Intel Xeon).", "RPBE single point on a slab in our DFT code, with a search for lower electronic states, 2 runs (84 to 103 atoms): 49 to 59 s each on 16 vCPUs (Intel Xeon).", "rev-vdW-DF2 force constants of an adsorbate by finite differences in our DFT code, 4 runs (103 atoms): 256 to 576 s each on 16 vCPUs (AMD EPYC, Intel Xeon)."]}